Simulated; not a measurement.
{"formula": "RbMn2PuI8", "space_group": "P-3", "property": "relaxed structure and formation energy", "method": {"name": "r²SCAN+U (U = 1.7 eV on Mn and 1 eV on Pu)", "program": "dft", "known_error": "On 18 oxides and halides of Np and Pu in our tests, each left out of the fit of its elements' energies, it missed measured formation enthalpies by 0.04 eV per atom on average, but, partly against estimated enthalpies, it put some halides 0.05 to 0.27 too low."}, "notes": ["A learned potential took the relaxation's first steps, and DFT finished it. No distortion of lower symmetry was looked for, except any that an order of spins or orbitals brings, so the crystal may be unstable against one.", "The values with spin–orbit coupling rest on a further run, with no atom moved and the spins started along c. All the others leave it out.", "The hull is built from a list of measured and predicted phases of these elements, in the same method. Most of those were relaxed by a learned potential and then loosely by DFT, which in a few left the potential's cell as it was.", "The energies of the metals with a U, and of O₂, F₂ and Cl₂, each have a shift that is fitted to measured formation enthalpies.", "The density takes Pu's mass number as 244.", "A label such as I1 counts that element's sites, in the structure's order.", "The formation energy is relative to bcc Rb, Mn's fitted energy, Pu's fitted energy and solid I₂.", "Our list of phases has no other structure of this formula, so none was compared.", "The moments on plutonium are the spins alone, without the orbital moment, which opposes the spin and is usually as large or larger. The real moments on plutonium, and their order, may be quite different, or they may vanish. With five 5f electrons plutonium's real moment is about 1 μB at most, and with six it is zero, so a larger spin here doesn't mean a larger real moment.", "Plutonium has no stable isotope, so this crystal is radioactive.", "The formation energy isn't corrected for spin–orbit coupling.", "In our tests on five chlorides and bromides, the gap in r²SCAN with a U was up to 1.5 eV too narrow.", "r²SCAN+U can choose the wrong magnetic order, or give one to a crystal that really has none."], "caution": "Some of these results are doubtful; see the notes after them.", "values": {"formation_energy_eV_per_atom": -1.165, "energy_above_hull_meV_per_atom": 60, "band_gap_eV": 1.17, "gap_is_direct": false, "least_direct_gap_eV": 1.19, "density_g_per_cm3": 4.51, "volume_Å3_per_atom": 44.63, "magnetic_order": "ferromagnetic", "kind_of_order_is_decided_in_this_method": false, "net_moment_μB_per_formula_unit": 15.0, "band_gap_with_spin_orbit_eV": 1.23, "dimensions_of_bonding": 3, "is_polar": false, "nearest_neighbours_Å": {"Mn–I": 2.64, "Pu–I": 3.12, "Rb–I": 4.34}, "neighbours": {"Rb": "12 I (6 at 4.34 and 6 at 4.35 Å) [RbI₁₂ cuboctahedron]", "Mn": "4 I (1 at 2.64 and 3 at 2.76 Å) [MnI₄ tetrahedron]", "Pu": "6 I at 3.12 Å [PuI₆ octahedron]", "I1": "1 Mn at 2.64 Å and 3 Rb at 4.35 Å", "I2": "1 Mn at 2.76 Å, 1 Pu at 3.12 Å and 1 Rb at 4.34 Å"}, "lowest_mixture_of_other_formulas": [{"formula": "MnI2", "space_group": "P-3m1", "share_of_atoms": 0.5, "formation_energy_eV_per_atom": -0.86, "structure_is_from": "the Materials Project"}, {"formula": "Rb2PuI5", "space_group": "Pnma", "share_of_atoms": 0.333, "formation_energy_eV_per_atom": -1.639, "structure_is_by_analogy": true}, {"formula": "PuI3", "space_group": "R-3", "share_of_atoms": 0.167, "formation_energy_eV_per_atom": -1.49, "structure_is_from": "Alexandria"}], "energy_above_that_mixture_meV_per_atom": 60}, "structure": {"cell": {"a": 7.536, "c": 10.889}, "sites": [["Rb", "1a", 0, 0, 0], ["Mn", "2d", "1/3", "2/3", 0.2461], ["Pu", "1b", 0, 0, 0.5], ["I", "2d", "1/3", "2/3", 0.0041], ["I", "6g", 0.0147, 0.3367, 0.6727]], "relaxed_in": "r²SCAN+U (U = 1.7 eV on Mn and 1 eV on Pu)", "before_relaxation": {"source": "a calculated one from the Alexandria database", "space_group": "P-3", "cell": {"a": 7.548, "c": 11.046}, "sites": [["Rb", "1a", 0, 0, 0], ["Mn", "2d", "1/3", "2/3", 0.2502], ["Pu", "1b", 0, 0, 0.5], ["I", "2d", "1/3", "2/3", 0.0141], ["I", "6g", 0.0079, 0.331, 0.6729]]}}, "notes_on_the_results": {"notes": ["Through its 4 I, Mn shares corners with 3 Pu. Through its 6 I, Pu shares corners with 6 Mn. That count leaves out Rb.", "The magnetic order is undecided, since the lowest states are too close to rank with confidence.", "The gap depends on the order: in r²SCAN+U and on the same k-points, another state, with opposed spins and no net moment, has a gap that is 0.11 eV wider.", "An order of the f orbitals strains the crystal by up to 0.3% and shifts atoms by up to 0.01 Å, which is averaged out in the structure that is given.", "Occupations of the d and f shells' natural orbitals, out of 1 for each spin, with U = 1.7 eV on Mn and 1 eV on Pu: Mn, majority 1.00 × 4, 0.99 and minority 0.09, 0.07 × 2, 0.03 × 2; Pu, majority 1.00 × 4, 0.99, 0.09 × 2 and minority 0.04, 0.03 × 2, 0.01 × 3, 0.00. These 5f orbitals are found without spin–orbit coupling, which would mix them, so the real states are combinations of them.", "The electrons with a U may settle in several states, and this is the lowest that a search found in this cell. The orbitals with a U have less symmetry than the starting structure, and the atoms were free to follow.", "The band gap is indirect, from a point near k = (0.33, 0.34, 0.36) to M. Both edges of the gap belong to the majority spin. The least direct gap within one spin lies at a point near k = (0.66, −0.33, 0.34). Here k is in the reciprocal axes of the conventional cell."]}, "run_times": {"relaxation_and_ground_state": ["The learned potential PET-OMat, first guess at the structure, which DFT may not use (12 atoms): 8 s on 4 vCPUs (Intel Xeon).", "r²SCAN+U single point, 12 runs (12 atoms, spin-polarised): from 45 s (12 k-points, light settings) to 5.4 min (18 k-points) on 4 vCPUs (Intel Xeon), summing to 22 min.", "r²SCAN+U single point, 20 runs (spin-polarised, light settings): from 22 s (12 atoms, 24 k-points) to 3.7 min (48 atoms, 6 k-points) on 16 vCPUs, summing to 22 min.", "r²SCAN+U search for the lowest filling of the orbitals, 3 runs (12 atoms, spin-polarised, light settings): from 71 s (8 k-points) to 23 min (9 k-points) on 4 vCPUs (Intel Xeon), summing to 34 min.", "r²SCAN+U relaxation, 6 runs (spin-polarised): from 4.0 min (12 atoms, 75 k-points, 2 steps) to 11 min (24 atoms, 40 k-points, 2 steps) on 16 vCPUs, summing to 42 min.", "r²SCAN+U single point with band energies, 4 runs (12 atoms, spin-polarised): from 60 s (18 k-points, bands at 21 k-points) to 3.3 min (80 k-points, bands at 30 k-points) on 16 vCPUs (Intel Xeon), summing to 9.4 min.", "r²SCAN+U+SOC single point with band energies (12 atoms, 18 k-points, bands at 21 k-points): 11 min on 16 vCPUs (Intel Xeon).", "Together these used 26 vCPU-hours."]}}